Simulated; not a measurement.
{"formula": "La3SnN", "space_group": "P6_3/mmc", "property": "Mössbauer parameters", "of": {"nucleus": "119Sn"}, "method": {"name": "r²SCAN+rVV10", "program": "dft", "known_error": "In our tests its isomer shifts missed 27 measured ones by 0.12 mm/s on average, and its splittings were typically a quarter off, and too large for tin(II)."}, "notes": ["The parameters are for atoms at rest. Velocities are for the γ ray of 23.87 keV. The splitting has the sign of eQVzz, for the excited level's tabulated quadrupole moment Q of −132 mb (Stone, IAEA, INDC(NDS)-0833, 2021).", "The hyperfine field rests on the calculated magnetic order, leaves out its orbital and dipolar parts, and isn't given as a value. At Sb in Pd₂MnSb it was 15% too large (Phys. Rev. C 13, OSTI 7362589).", "The isomer shift is against CaSnO₃ or SnO₂, from the density at the nucleus by a straight line that is fitted to the measured shifts of 27 sites. How well it ranks similar crystals hasn't been tested.", "Spin–orbit coupling is left out, which can move the gradients at and beside Sn. In our tests it moved some heavy elements' by next to nothing, and Bi's in Bi₂Se₃ by over half.", "The gradients are those of the magnetic state, whose order, uneven filling of the orbitals or slight distortion can give a site a gradient or an asymmetry that the structure's symmetry forbids."], "caution": "The crystal's structure or ground state is in some doubt; see the notes after the results.", "structure": {"cell": {"a": 7.119, "c": 6.04}, "sites": [["La", "6h", 0.835, 0.67, 0.25], ["Sn", "2c", "1/3", "2/3", 0.25], ["N", "2a", 0, 0, 0]], "relaxed_in": "r²SCAN+rVV10", "starting_structure": "a calculated one from the Alexandria database"}, "values": {"sites": {"Sn": {"isomer_shift_mm_per_s": 1.77, "quadrupole_splitting_mm_per_s": -0.02, "Vzz_1e21_V_per_m2": 0.22, "asymmetry": 0, "Vzz_axis": "along c", "contact_hyperfine_field_T": null}}}, "ground_state": {"method": "r²SCAN+rVV10", "program": "dft", "energy_above_hull_meV_per_atom": 35, "magnetic_order": "ferromagnetic", "kind_of_order_is_decided_in_this_method": false}, "notes_on_the_results": {"notes": ["At Sn the calculation gives a contact hyperfine field of −7.4 T, counted as positive along the crystal's net spin moment.", "By Löwdin's projections, Sn's valence shell holds 1.40 s and 3.17 p electrons, of which the p orbital along the axis of Vzz holds 1.08 electrons, and the two across it 1.05 each on average. These counts move charge from anions to cations, so they compare only between sites with like neighbours, and to about 0.03 electron. In our tests an imbalance of under 0.2 electron followed the gradient poorly. In a few test crystals an s electron was worth about +3.6 mm/s of shift, and a p electron −0.4.", "The remaining notes are on the crystal's structure and ground state.", "The crystal lies 35 meV per atom above another structure of this formula, one from the Materials Project in space group Pm-3m.", "DFT often gives a metal weak moments that the real one lacks, so this one's may not be real."]}, "run_times": {"this_property": ["r²SCAN+rVV10 single point with electric field gradients, 2 runs (10 atoms, spin-polarised): 43 s (891 k-points) and 54 s (2,016 k-points) on 16 vCPUs.", "r²SCAN+rVV10 single point (10 atoms, 392 k-points, spin-polarised): 37 s on 16 vCPUs (AMD EPYC).", "Together these used 36 vCPU-minutes."]}}